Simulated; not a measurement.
{"formula": "PbBi6S10", "space_group": "R-3m", "property": "Bader charges", "method": {"name": "r²SCAN+rVV10, with Bader's analysis of the density", "program": "our DFT code", "known_error": "In our tests on over 100 crystals, our DFT code's and VASP's mean charges of an element differed by 0.01 e in the median, and by about 0.3 e at most, in perchlorates, where our DFT code's match a calculation with all the electrons."}, "notes": ["Sites are numbered by element in the order of the structure's list, and are given only where an element's atoms differ by 0.05 e or more.", "A Bader charge is not an oxidation state: in a salt it's usually smaller, and in an alloy it also counts how the atoms share the space.", "Our own script averages the atoms' charges, and gives any maximum of the density on a bond between two like atoms of a non-metal or metalloid to those atoms.", "The values leave out spin–orbit coupling.", "The remaining notes are on the crystal's structure and ground state.", "The ground state's two gaps alone don't show whether spin–orbit coupling has inverted the bands.", "Without spin–orbit coupling, the gap in r²SCAN+rVV10 of a compound of Pb, Bi or Po can be far wider than the real one, as it is in PbTe and Bi₂Te₃.", "With spin–orbit coupling a gap in r²SCAN+rVV10 is usually too narrow, unless the bands are inverted, so it needn't be nearer the real one than the gap without."], "structure": {"cell": {"a": 4.034, "c": 94.577}, "sites": [["Pb", "3a", 0, 0, 0], ["Bi", "6c", 0, 0, 0.2355], ["Bi", "6c", 0, 0, 0.2947], ["Bi", "6c", 0, 0, 0.4704], ["S", "6c", 0, 0, 0.0536], ["S", "6c", 0, 0, 0.1174], ["S", "6c", 0, 0, 0.1812], ["S", "6c", 0, 0, 0.3523], ["S", "6c", 0, 0, 0.4161]], "relaxed_in": "r²SCAN+rVV10", "starting_structure": "a guess, made by putting other elements into another crystal's structure, and relaxing or resizing it with learned potentials"}, "values": {"mean_charges_e": {"Pb": 1.05, "Bi": 1.32, "S": -0.9}, "charges_of_unlike_sites_e": {"S1": -0.81, "S2": -1.04, "S3": -0.81, "S4": -1.04, "S5": -0.81}, "mean_basin_volumes_Å3": {"Pb": 23.7, "Bi": 22.4, "S": 28.6}}, "ground_state": {"method": "r²SCAN+rVV10", "program": "our DFT code", "energy_above_hull_meV_per_atom": 31, "magnetic_order": "none"}, "run_times": {"this_property": ["Our DFT code, r²SCAN+rVV10 single point with Bader charges (17 atoms, 100 k-points): 66 s on 4 vCPUs (Intel Xeon)."]}}